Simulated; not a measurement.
{"formula": "C6H10GdN3O11P2", "space_group": "C2/c", "property": "effective masses", "method": {"name": "r²SCAN+rVV10 without spin–orbit coupling or phonons, as the bare bands' conductivity masses, averaged over each edge's carriers at 300 K", "program": "The DFT code and BoltzTraP2 26.3.1"}, "notes": ["A carrier's mass is the harmonic mean over directions.", "The distance to the next band is the least at one k-point, among the states within 0.1 eV of the edge.", "A density-of-states mass is that of one band with both spins which would hold as many carriers.", "Spin–orbit coupling on its heavy atoms can change the masses markedly.", "The moments are held in their order, which a real crystal may have lost at 300 K. Another order, even of nearly the same energy, can halve or double a heavy mass.", "Values are capped at 50 mₑ. A heavier mass is only rough, and the interpolation's noise can make it far too light.", "Coordinates of k are in the reciprocal axes of the conventional cell.", "The remaining notes are on the crystal's structure and ground state.", "The gap in r²SCAN+rVV10 is typically 20 to 30% too narrow, by our tests.", "r²SCAN+rVV10 can choose the wrong magnetic order, or give one to a crystal that really has none."], "caution": "Some of these results are doubtful; see the notes after them.", "structure": {"cell": {"a": 13.586, "b": 10.675, "c": 9.944, "beta": 107.94}, "sites": [["Gd", "4e", 0, 0.1365, 0.25], ["C", "8f", 0.1414, 0.237, 0.9252], ["C", "8f", 0.1785, 0.2548, 0.6972], ["C", "8f", 0.182, 0.2365, 0.083], ["P", "8f", 0.1539, 0.0989, 0.6198], ["O", "4e", 0, 0.5378, 0.25], ["O", "8f", 0.0638, 0.361, 0.3471], ["O", "8f", 0.0772, 0.0336, 0.6764], ["O", "8f", 0.1176, 0.2243, 0.1477], ["O", "8f", 0.127, 0.1139, 0.4621], ["O", "8f", 0.239, 0.4729, 0.3206], ["N", "4e", 0, 0.4227, 0.25], ["N", "8f", 0.2177, 0.2501, 0.8512], ["H", "8f", 0.0866, 0.315, 0.8952], ["H", "8f", 0.0975, 0.1501, 0.8927], ["H", "8f", 0.1071, 0.3096, 0.6658], ["H", "8f", 0.1829, 0.4354, 0.3502], ["H", "8f", 0.2349, 0.3027, 0.6576]], "relaxed_in": "r²SCAN+rVV10", "starting_structure": "a measured one from the Crystallography Open Database"}, "values": {"electron_mass_mₑ": 14, "electron_masses_by_direction_mₑ": {"at 5° from c": 8.3, "at 5° from the normal to the bc plane": 20, "along b": 28}, "electron_density_of_states_mass_mₑ": 6.8, "effective_density_of_conduction_states_at_300_K_per_cm3": 4.5e+20, "conduction_bottom_at": "zone-boundary point k = (1, 0, 0)", "distance_to_the_next_conduction_band_of_its_spin_eV": 0.0, "distance_to_the_conduction_bottom_of_the_other_spin_eV": 0.01, "hole_mass_mₑ": 13, "hole_masses_by_direction_mₑ": {"along b": 5.7, "at 15° from the normal to the bc plane": 24, "at 15° from c": "over 50"}, "hole_density_of_states_mass_mₑ": 9.6, "effective_density_of_valence_states_at_300_K_per_cm3": 7.4e+20, "valence_top_at": "Γ", "distance_to_the_next_valence_band_of_its_spin_eV": 0.0, "distance_to_the_valence_top_of_the_other_spin_eV": 0.03}, "ground_state": {"method": "r²SCAN+rVV10", "program": "dft", "energy_above_hull_meV_per_atom": 302, "magnetic_order": "ferromagnetic", "kind_of_order_is_decided_in_this_method": false}, "notes_on_the_results": {"notes": ["Holes, whose edge lies at Γ: 5.66 mₑ along b, 24.5 at 15° from the normal to the bc plane and 100 at 15° from c, with a harmonic mean of 13.2. Their density-of-states mass, that of one band with both spins which would hold as many carriers as all their valleys do, is 9.55 mₑ. At the edge's own wavevector, the next band of its spin lies 0.06 eV lower. Among the states within 0.1 eV of the edge, that vertical distance falls to zero. The other spin's edge lies about 0.03 eV lower.", "The remaining notes are on the crystal's structure and ground state.", "The magnetic order is undecided, since the lowest states are too close to rank with confidence."], "on_the_method": {"known_error": "We have no test on magnets or on bands as narrow as its electrons' and holes', whose masses depend strongly on the functional, and whose real carriers often hop as small polarons."}}, "run_times": {"this_property": ["r²SCAN+rVV10 single point with band energies, 7 runs (66 atoms, 60 k-points, spin-polarised): from 68 s (bands at 28 k-points) to 3.2 min (bands at 184 k-points) on 16 vCPUs (AMD EPYC), summing to 17 min.", "BoltzTraP2, band interpolation and Boltzmann transport (66 atoms, 14 bands, 264 irreducible k-points): 4 s on 4 vCPUs (Intel Xeon).", "Together these used 4.6 vCPU-hours."]}}